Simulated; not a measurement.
{"material": "Ni(111) on Sb₂O₃(100) (valentinite structure)", "family": "metal films on oxides and halides", "design": {"metal": "Ni(111)", "substrate": "Sb2O3(100)"}, "interface": "Ni(111) on Sb₂O₃(100) (valentinite structure)", "metal_structure": "fcc", "model": "A clean film on a clean face, at 0 K. It is strained to a common cell with at least six of its atoms to a layer, and never to a smaller one or a multiple of that, even where the two lattices match, so it usually meets the face at many different sites. The work of adhesion is the work to part them, or twice the metal's surface energy if that is less. The contact angle follows from it by the Young–Dupré equation.", "method": "r²SCAN+rVV10 with PAW at 450 eV, in the DFT code. The learned potential PET-MAD searched for the face's reconstruction and the film's placing, and DFT relaxed the lowest that it found, with the ceramic's lower half held and the film's outer layers rigid. There is no dipole correction. Each material's crystal and surface energy, and an insulator's band edges, were calculated once beforehand, and aren't among this design's timed runs.", "check_against_measurements": {"summary": "The work of adhesion was compared with published wetting, mostly read at second hand (Harding 1970, Ogino 1973, Li 1992, Gladkikh 2015, and others). Nearly all is of liquid drops, whose works were divided by 0.78, the median ratio of the liquids' measured tensions to the calculated surface energies. On 46 pairs, changes were 0.73 J/m² off, against 0.84 for predicting none, but changes of substrate alone were no better than predicting none, and Fe, Co and Ni on silica came out about 1 J/m² too low. So the least change is supported only for a change of metal. A single contact angle, fitted to all pairs, does better, at 0.60. Pairs that reacted in the laboratory were left out, though some are allowed here, such as Ti on MgO. The angle was not scored, and the height and the barrier are unchecked. Three pairs that were found later, on Y₂O₃ and BaTiO₃, were missed by 0.4 to 0.6 J/m², and leave those figures nearly as they are. Only 16 of the listed crystals were compared, so the rest are unchecked, as are films of Sb, Bi and compounds.", "properties": {"work of adhesion": {"bar": "missed, with an error in a change of 0.73 J/m² where at most 0.45 was allowed, and 73% of signs right where 80% were needed", "least_change_taken_as_resolved": "0.8 J/m²"}}, "failed": {"a work of adhesion's change between two substrates": "an error in a change of 0.68 J/m², against a bar of 0.45 and 0.60 for predicting no change"}}, "known_limit": "The work to part is the strained film's, while the metal's surface energy is the unstrained one. The contact angle, the cap on the work of adhesion and any interface energy therefore mix the two, and may be biased where the strain changes the film's area by over 5%, as it does in this cell. The size of that bias wasn't calculated.", "warnings": ["The pair was screened for reactions by a potential with no spin, which can miss this metal's."], "work_of_adhesion_J_per_m2": 0.78, "work_to_part_J_per_m2": 0.78, "work_to_part_before_sides_relax_J_per_m2": 0.94, "work_to_part_by_PET_MAD_J_per_m2": 0.58, "given_back_as_sides_relax_J_per_m2": {"film": 0.06, "ceramic": 0.1}, "contact_angle_degrees": 133, "metal_surface_energy_J_per_m2": 2.47, "ceramic_surface_energy_mean_of_both_faces_J_per_m2": 0.27, "first_layer_above_highest_ceramic_atom_angstrom": 2.05, "first_layer_to_nearest_ceramic_atom": {"Ni–Sb": {"least_angstrom": 2.34, "mean_angstrom": 3.37, "film_atoms": 24, "film_atoms_near_the_least": 7, "near_means_within_angstrom": 0.35}, "Ni–O": {"least_angstrom": 2.13, "mean_angstrom": 3.45, "film_atoms": 24, "film_atoms_near_the_least": 2, "near_means_within_angstrom": 0.35}}, "in_the_top_angstrom_of_a_cell_of_the_bare_face": "2 Sb and 4 O", "area_angstrom2": 133.3, "film_principal_strains": [0.061, 0.0061], "angle_as_laid_between_film_shortest_in_plane_bond_and_face_shortest_repeat_degrees": 24.7, "k_mesh": [3, 2, 1], "electron_barrier_with_HSE06_edges_eV": 1.33, "ceramic_HSE06_gap_on_its_mesh_eV": 2.91, "barrier_range_over_the_middle_atoms_eV": 0.6, "barrier_definition": "The bulk's HSE06 conduction edge, lined up on the electrostatic potential at the slab's middle atoms, less the slab's r²SCAN+rVV10 Fermi level. The range is the span of those atoms' line-ups. That span is between single sites of a thin, relaxed slab, and isn't the mean's error. In 173 test designs the innermost atoms alone moved the mean by at most about 0.25 eV.", "bulk_HSE06_and_r2SCAN_edges_seconds_on_16_CPUs": 100, "crystals": ["Sb₂O₃ is indexed in Pccn, with a = 4.893 Å, b = 12.367 Å, c = 5.390 Å, as DFT relaxed it. It started from the Crystallography Open Database's entry 9007587, which PET-MAD relaxed first."], "structure_relaxed_by_PET_MAD": {"cell_angstrom": [[0.0, -10.779, 0.0], [12.367, -5.39, 0.0], [0.0, 0.0, 28.216]], "elements": ["Sb", "Sb", "Sb", "Sb", "O", "O", "O", "O", "O", "O", "O", "O", "O", "O", "O", "O", "Sb", "Sb", "Sb", "Sb", "Sb", "Sb", "Sb", "Sb", "O", "O", "O", "O", "O", "O", "O", "O", "O", "O", "O", "O", "Sb", "Sb", "Sb", "Sb", "Sb", "Sb", "Sb", "Sb", "O", "O", "O", "O", "O", "O", "O", "O", "O", "O", "O", "O", "Sb", "Sb", "Sb", "Sb", "Sb", "Sb", "Sb", "Sb", "O", "O", "O", "O", "O", "O", "O", "O", "O", "O", "O", "O", "Sb", "Sb", "Sb", "Sb", "Ni", "Ni", "Ni", "Ni", "Ni", "Ni", "Ni", "Ni", "Ni", "Ni", "Ni", "Ni", "Ni", "Ni", "Ni", "Ni", "Ni", "Ni", "Ni", "Ni", "Ni", "Ni", "Ni", "Ni", "Ni", "Ni", "Ni", "Ni", "Ni", "Ni", "Ni", "Ni", "Ni", "Ni", "Ni", "Ni", "Ni", "Ni", "Ni", "Ni", "Ni", "Ni", "Ni", "Ni", "Ni", "Ni", "Ni", "Ni", "Ni", "Ni", "Ni", "Ni", "Ni", "Ni", "Ni", "Ni", "Ni", "Ni", "Ni", "Ni", "Ni", "Ni", "Ni", "Ni", "Ni", "Ni", "Ni", "Ni", "Ni", "Ni", "Ni", "Ni", "Ni", "Ni", "Ni", "Ni", "Ni", "Ni", "Ni", "Ni", "Ni", "Ni", "Ni", "Ni", "Ni", "Ni", "Ni", "Ni", "Ni", "Ni", "Ni", "Ni", "Ni", "Ni", "Ni", "Ni"], "positions_angstrom": [[1.617, -9.803, 5.501], [1.617, -4.413, 5.501], [4.561, -7.107, 5.5], [4.561, -12.497, 5.5], [0.673, -6.086, 6.047], [0.673, -0.696, 6.047], [5.505, -8.781, 6.046], [5.505, -3.391, 6.046], [3.236, -10.612, 6.309], [3.236, -5.222, 6.309], [2.942, -7.917, 6.309], [2.942, -2.528, 6.309], [5.448, -6.195, 7.04], [5.448, -11.584, 7.04], [0.732, -8.891, 7.042], [0.732, -3.501, 7.042], [4.716, -9.78, 7.525], [4.716, -4.391, 7.525], [1.462, -7.085, 7.527], [1.462, -1.696, 7.527], [7.758, -6.367, 7.855], [7.758, -11.757, 7.855], [10.789, -9.063, 7.853], [10.789, -14.452, 7.853], [6.896, -9.985, 8.401], [6.896, -4.596, 8.401], [11.65, -7.29, 8.399], [11.65, -12.68, 8.399], [9.26, -5.492, 8.916], [9.26, -10.881, 8.916], [9.285, -8.186, 8.913], [9.285, -13.576, 8.913], [11.642, -9.993, 9.392], [11.642, -15.382, 9.392], [6.905, -7.298, 9.393], [6.905, -12.688, 9.393], [10.791, -6.353, 9.948], [10.791, -11.743, 9.948], [7.759, -9.048, 9.948], [7.759, -3.658, 9.948], [1.564, -9.817, 10.343], [1.633, -4.46, 10.363], [4.558, -7.063, 10.407], [4.616, -12.517, 10.33], [0.726, -6.181, 10.952], [0.744, -0.797, 10.899], [5.449, -8.82, 10.903], [5.504, -3.452, 10.961], [3.105, -10.686, 11.374], [3.141, -5.28, 11.4], [3.11, -7.982, 11.489], [3.116, -2.59, 11.4], [5.423, -6.183, 11.983], [5.498, -11.472, 11.815], [0.749, -8.936, 11.928], [0.788, -3.475, 11.908], [4.548, -9.725, 12.427], [4.61, -4.386, 12.506], [1.503, -7.17, 12.52], [1.65, -1.664, 12.463], [7.632, -6.468, 12.899], [7.583, -11.687, 12.569], [11.059, -9.08, 12.592], [10.732, -14.625, 12.942], [6.952, -9.873, 13.236], [6.858, -4.685, 13.409], [11.759, -7.292, 13.26], [11.586, -12.807, 13.344], [9.344, -5.638, 13.638], [9.138, -10.95, 13.871], [9.522, -8.307, 13.863], [9.194, -13.647, 13.784], [11.803, -10.155, 14.06], [11.453, -15.422, 14.669], [7.16, -7.318, 14.667], [6.671, -12.709, 13.988], [10.669, -6.606, 14.772], [10.776, -11.704, 14.779], [8.019, -9.279, 14.805], [7.606, -3.464, 14.799], [13.623, -14.715, 16.864], [15.119, -16.756, 16.854], [17.643, -16.531, 16.877], [14.111, -18.995, 16.868], [16.638, -18.763, 16.878], [19.192, -18.503, 16.894], [21.83, -18.326, 16.805], [15.638, -21.004, 16.865], [18.178, -20.777, 16.82], [20.77, -20.61, 16.858], [11.098, -14.968, 16.626], [14.605, -23.24, 16.866], [17.12, -23.027, 16.869], [19.668, -22.876, 16.613], [22.265, -22.58, 16.976], [12.615, -16.993, 16.862], [16.12, -25.28, 16.87], [18.636, -25.101, 16.878], [21.348, -24.831, 16.962], [11.536, -19.194, 16.842], [20.244, -27.066, 16.85], [22.832, -26.814, 16.96], [13.068, -21.216, 16.854], [12.042, -23.466, 16.812], [12.207, -14.173, 18.737], [13.78, -16.182, 18.791], [16.347, -15.964, 18.793], [12.752, -18.429, 18.79], [15.322, -18.213, 18.796], [17.888, -17.988, 18.805], [20.499, -17.771, 18.77], [14.294, -20.464, 18.789], [16.883, -20.244, 18.785], [19.443, -20.004, 18.798], [22.064, -19.818, 18.72], [13.245, -22.705, 18.777], [15.838, -22.476, 18.796], [18.448, -22.259, 18.728], [20.938, -22.036, 18.782], [11.219, -16.396, 18.784], [14.797, -24.715, 18.794], [17.374, -24.491, 18.796], [19.932, -24.257, 18.78], [22.555, -24.054, 18.832], [18.925, -26.529, 18.798], [21.485, -26.304, 18.836], [11.73, -20.663, 18.798], [23.051, -28.336, 18.802], [10.892, -13.611, 20.715], [12.437, -15.632, 20.715], [15.014, -15.408, 20.715], [11.407, -17.878, 20.715], [13.983, -17.653, 20.715], [16.56, -17.428, 20.715], [19.136, -17.204, 20.715], [12.953, -19.899, 20.715], [15.529, -19.674, 20.715], [18.105, -19.45, 20.715], [20.682, -19.225, 20.715], [11.922, -22.144, 20.715], [14.498, -21.92, 20.715], [17.075, -21.695, 20.715], [19.651, -21.471, 20.715], [22.228, -21.246, 20.715], [13.468, -24.166, 20.715], [16.044, -23.941, 20.715], [18.621, -23.716, 20.715], [21.197, -23.492, 20.715], [17.59, -25.962, 20.715], [20.166, -25.737, 20.715], [22.743, -25.513, 20.715], [21.712, -27.758, 20.715], [13.64, -14.809, 22.716], [15.185, -16.83, 22.716], [17.762, -16.605, 22.716], [14.155, -19.075, 22.716], [16.731, -18.851, 22.716], [19.308, -18.626, 22.716], [21.884, -18.402, 22.716], [15.701, -21.096, 22.716], [18.277, -20.872, 22.716], [20.853, -20.647, 22.716], [11.063, -15.033, 22.716], [14.67, -23.342, 22.716], [17.246, -23.118, 22.716], [19.823, -22.893, 22.716], [22.399, -22.668, 22.716], [12.609, -17.054, 22.716], [16.216, -25.363, 22.716], [18.792, -25.139, 22.716], [21.369, -24.914, 22.716], [11.578, -19.3, 22.716], [20.338, -27.16, 22.716], [22.914, -26.935, 22.716], [13.124, -21.321, 22.716], [12.094, -23.567, 22.716]]}, "structure_relaxed_by_DFT": {"cell_angstrom": [[0.0, -10.779, 0.0], [12.367, -5.39, 0.0], [0.0, 0.0, 28.216]], "elements": ["Sb", "Sb", "Sb", "Sb", "O", "O", "O", "O", "O", "O", "O", "O", "O", "O", "O", "O", "Sb", "Sb", "Sb", "Sb", "Sb", "Sb", "Sb", "Sb", "O", "O", "O", "O", "O", "O", "O", "O", "O", "O", "O", "O", "Sb", "Sb", "Sb", "Sb", "Sb", "Sb", "Sb", "Sb", "O", "O", "O", "O", "O", "O", "O", "O", "O", "O", "O", "O", "Sb", "Sb", "Sb", "Sb", "Sb", "Sb", "Sb", "Sb", "O", "O", "O", "O", "O", "O", "O", "O", "O", "O", "O", "O", "Sb", "Sb", "Sb", "Sb", "Ni", "Ni", "Ni", "Ni", "Ni", "Ni", "Ni", "Ni", "Ni", "Ni", "Ni", "Ni", "Ni", "Ni", "Ni", "Ni", "Ni", "Ni", "Ni", "Ni", "Ni", "Ni", "Ni", "Ni", "Ni", "Ni", "Ni", "Ni", "Ni", "Ni", "Ni", "Ni", "Ni", "Ni", "Ni", "Ni", "Ni", "Ni", "Ni", "Ni", "Ni", "Ni", "Ni", "Ni", "Ni", "Ni", "Ni", "Ni", "Ni", "Ni", "Ni", "Ni", "Ni", "Ni", "Ni", "Ni", "Ni", "Ni", "Ni", "Ni", "Ni", "Ni", "Ni", "Ni", "Ni", "Ni", "Ni", "Ni", "Ni", "Ni", "Ni", "Ni", "Ni", "Ni", "Ni", "Ni", "Ni", "Ni", "Ni", "Ni", "Ni", "Ni", "Ni", "Ni", "Ni", "Ni", "Ni", "Ni", "Ni", "Ni", "Ni", "Ni", "Ni", "Ni", "Ni", "Ni"], "positions_angstrom": [[1.617, -9.803, 5.501], [1.617, -4.413, 5.501], [4.561, -7.107, 5.5], [4.561, -12.497, 5.5], [0.673, -6.086, 6.047], [0.673, -0.696, 6.047], [5.505, -8.781, 6.046], [5.505, -3.391, 6.046], [3.236, -10.612, 6.309], [3.236, -5.222, 6.309], [2.942, -7.917, 6.309], [2.942, -2.528, 6.309], [5.448, -6.195, 7.04], [5.448, -11.584, 7.04], [0.732, -8.891, 7.042], [0.732, -3.501, 7.042], [4.716, -9.78, 7.525], [4.716, -4.391, 7.525], [1.462, -7.085, 7.527], [1.462, -1.696, 7.527], [7.758, -6.367, 7.855], [7.758, -11.757, 7.855], [10.789, -9.063, 7.853], [10.789, -14.452, 7.853], [6.896, -9.985, 8.401], [6.896, -4.596, 8.401], [11.65, -7.29, 8.399], [11.65, -12.68, 8.399], [9.26, -5.492, 8.916], [9.26, -10.881, 8.916], [9.285, -8.186, 8.913], [9.285, -13.576, 8.913], [11.642, -9.993, 9.392], [11.642, -15.382, 9.392], [6.905, -7.298, 9.393], [6.905, -12.688, 9.393], [10.791, -6.353, 9.948], [10.791, -11.743, 9.948], [7.759, -9.048, 9.948], [7.759, -3.658, 9.948], [1.584, -9.777, 10.405], [1.624, -4.449, 10.383], [4.515, -7.051, 10.465], [4.606, -12.51, 10.347], [0.715, -6.158, 10.98], [0.749, -0.766, 10.921], [5.421, -8.795, 10.95], [5.479, -3.45, 10.976], [3.107, -10.66, 11.425], [3.123, -5.25, 11.442], [3.046, -7.956, 11.497], [3.107, -2.562, 11.423], [5.36, -6.18, 12.06], [5.503, -11.468, 11.814], [0.734, -8.919, 11.986], [0.777, -3.451, 11.908], [4.59, -9.748, 12.476], [4.589, -4.341, 12.541], [1.476, -7.135, 12.561], [1.632, -1.645, 12.476], [7.541, -6.438, 12.805], [7.615, -11.685, 12.546], [11.059, -9.078, 12.576], [10.753, -14.559, 12.816], [6.957, -9.866, 13.188], [6.835, -4.641, 13.358], [11.724, -7.275, 13.231], [11.558, -12.737, 13.271], [9.294, -5.596, 13.459], [9.142, -10.911, 13.825], [9.484, -8.265, 13.765], [9.183, -13.611, 13.662], [11.789, -10.122, 14.067], [11.442, -15.415, 14.505], [7.133, -7.307, 14.568], [6.689, -12.699, 13.948], [10.567, -6.515, 14.64], [10.761, -11.692, 14.749], [8.004, -9.214, 14.742], [7.646, -3.455, 14.737], [13.619, -14.746, 16.794], [15.13, -16.775, 16.806], [17.66, -16.562, 16.811], [14.117, -19.017, 16.81], [16.648, -18.797, 16.808], [19.21, -18.548, 16.863], [21.841, -18.329, 16.779], [15.64, -21.042, 16.798], [18.18, -20.799, 16.793], [20.781, -20.612, 16.816], [11.083, -14.982, 16.603], [14.612, -23.282, 16.792], [17.144, -23.06, 16.799], [19.718, -22.87, 16.599], [22.32, -22.627, 16.9], [12.618, -17.018, 16.821], [16.144, -25.312, 16.8], [18.661, -25.125, 16.834], [21.346, -24.876, 16.917], [11.551, -19.238, 16.821], [20.244, -27.085, 16.815], [22.842, -26.849, 16.936], [13.1, -21.241, 16.793], [12.047, -23.473, 16.788], [12.211, -14.179, 18.712], [13.768, -16.198, 18.755], [16.355, -15.974, 18.756], [12.748, -18.446, 18.762], [15.331, -18.223, 18.757], [17.896, -18.004, 18.769], [20.498, -17.775, 18.742], [14.298, -20.472, 18.751], [16.885, -20.253, 18.751], [19.451, -20.028, 18.779], [22.056, -19.82, 18.701], [13.253, -22.717, 18.746], [15.841, -22.494, 18.749], [18.442, -22.264, 18.707], [20.959, -22.056, 18.723], [11.219, -16.413, 18.754], [14.804, -24.733, 18.748], [17.396, -24.508, 18.754], [19.936, -24.277, 18.757], [22.546, -24.082, 18.797], [18.933, -26.544, 18.772], [21.491, -26.328, 18.812], [11.733, -20.684, 18.775], [23.05, -28.361, 18.785], [10.889, -13.617, 20.706], [12.435, -15.638, 20.706], [15.012, -15.414, 20.706], [11.405, -17.884, 20.706], [13.981, -17.659, 20.706], [16.557, -17.435, 20.706], [19.134, -17.21, 20.706], [12.95, -19.905, 20.706], [15.527, -19.68, 20.706], [18.103, -19.456, 20.706], [20.68, -19.231, 20.706], [11.92, -22.151, 20.706], [14.496, -21.926, 20.706], [17.073, -21.702, 20.706], [19.649, -21.477, 20.706], [22.225, -21.252, 20.706], [13.466, -24.172, 20.706], [16.042, -23.947, 20.706], [18.618, -23.723, 20.706], [21.195, -23.498, 20.706], [17.588, -25.968, 20.706], [20.164, -25.744, 20.706], [22.741, -25.519, 20.706], [21.71, -27.765, 20.706], [13.637, -14.815, 22.708], [15.183, -16.836, 22.708], [17.76, -16.612, 22.708], [14.153, -19.082, 22.708], [16.729, -18.857, 22.708], [19.305, -18.632, 22.708], [21.882, -18.408, 22.708], [15.698, -21.103, 22.708], [18.275, -20.878, 22.708], [20.851, -20.654, 22.708], [11.061, -15.04, 22.708], [14.668, -23.348, 22.708], [17.244, -23.124, 22.708], [19.821, -22.899, 22.708], [22.397, -22.675, 22.708], [12.607, -17.061, 22.708], [16.214, -25.37, 22.708], [18.79, -25.145, 22.708], [21.366, -24.92, 22.708], [11.576, -19.306, 22.708], [20.336, -27.166, 22.708], [22.912, -26.941, 22.708], [13.122, -21.327, 22.708], [12.092, -23.573, 22.708]]}, "notes_on_the_results": {"warnings": ["The ceramic itself would cleave for less than the work of adhesion, at 0.54 J/m²."]}, "run_times": ["search of a film's placings with PET-MAD (176 atoms): 236 s on 16 vCPUs (AMD EPYC).", "r²SCAN+rVV10 relaxation of a slab (176 atoms): 1,454 s on 60 vCPUs (AMD EPYC).", "r²SCAN+rVV10 relaxation of a slab, 4 runs (80 to 96 atoms): 112 to 915 s each on 16 vCPUs (AMD EPYC, Intel Xeon).", "r²SCAN+rVV10 levels of a slab (176 atoms): 428 s on 60 vCPUs (AMD EPYC)."]}